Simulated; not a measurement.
{"reaction": "AlMe(OH)2 → AlMe(OH) + OH", "what": "Loss of OH from dihydroxo(methyl)aluminium as a radical, in the gas", "ligands": {"Me": "methyl", "OH": "hydroxo"}, "about": "Each species is calculated as one uncharged molecule in vacuum, in its lowest form found, whatever its form in a real solid, liquid or vapour. Molecules are chosen to fill series, and some have never been made.", "series": ["Loss of OH from MMe(OH)2 as a radical, in the gas", "Loss of X from AlMeX2 as a radical, in the gas", "Loss of OH from Al(OH)2Z as a radical, in the gas", "Loss of OH from Al(OH)ₙMe₃₋ₙ as a radical, in the gas"], "method": {"program": "The DFT code, in Gaussian basis sets, with all electrons and scalar relativity (X2C).", "structures": "Shapes, conformers and spins were searched with the learned potential OrbMol-v2. The lowest few of each spin were then relaxed in PBE0-D3(BJ), which also gave the harmonic vibrations. That used x2c-TZVPPall on C and H, and the energies' basis on other atoms.", "energies": "Single points on those structures, each with a search for lower electronic states, in x2c-TZVPPall (quadruple zeta from K on) with added diffuse functions, and with no counterpoise correction. Open shells are unrestricted, and so is a singlet where that lowers it. Each species has the spin that is lowest in ωB97M-V, which is the main method. ωB97M(2) is a double hybrid.", "CCSD(T)": "On restricted Hartree–Fock orbitals, in x2c-TZVPPall, plus MP2's change on going to x2c-QZVPPall with added diffuse functions. Hf to Hg instead have cc-pwCVTZ-PP and cc-pwCVQZ-PP, with core potentials. The valence is correlated, with any shells just under it, and the rest is frozen. It isn't extrapolated to a complete basis.", "thermal_terms": "An ideal gas at 1 bar, of rigid rotors with PBE0-D3(BJ)'s unscaled harmonic vibrations. The entropy of modes under about 100 cm⁻¹ is damped by Grimme's formula. Only one conformer counts, so entropies and free energies of floppy molecules are rough. All the methods share these terms, and the spin–orbit shift.", "charges_and_bond_orders": "Intrinsic charges and spin populations come from the DFT code's own form of intrinsic atomic orbitals, and bond orders are Wiberg–Mayer indices in similar orbitals.", "spin_orbit_coupling": "Only degenerate radicals' first-order lowering is counted, from their PBE0 orbitals, or for a free atom from the DFT code's built-in PBE atom."}, "check_against_measurements": "This reaction counts as unchecked, as the check had too few cases like it. On 36 measured main-group bond enthalpies (nearly all to H, halogens or alkyls, and none of them to Ga or In), ωB97M-V is off by a mean of 10 kJ/mol (3.1%), and passes the marks that were set beforehand.", "check_of_the_search": "Of 139 random reactions that were searched again, with 2.5 times the effort and other random starts, 0 of 263 species and 2 of 32 saddles came out over 4 kJ/mol lower. The largest fall in a barrier was 41 kJ/mol (13%). The reaction enthalpies moved by a mean of 0.1 kJ/mol (0.04%). That leaves out 1 whose repeat hadn't ended.", "products_less_reactants": {"enthalpy_at_298_K_kJ_per_mol": {"ωB97M-V": 545.3, "PBE0-D3(BJ)": 516.3, "r²SCAN-D4": 520.2, "ωB97M(2)": 542.0, "CCSD(T)": 543.2}, "agreement": "The 5 values agree on its sign. They span 29 kJ/mol, or 5% of ωB97M-V's.", "its_parts_kJ_per_mol": {"ωB97M-V electronic energy": 557.4, "spin–orbit shift": -0.8, "PBE0-D3(BJ) zero-point energy": -16.5, "heating to 298 K": 5.2}, "PBE0-D3(BJ)_entropy_at_298_K_J_per_mol_K": 155, "ωB97M-V_Gibbs_energy_at_1_bar_kJ_per_mol": {"298 K": 499, "500 K": 468, "700 K": 437}, "D3(BJ)_dispersion's_part_of_PBE0's_value_kJ_per_mol": 2.2}, "the_broken_bond_in_PBE0-D3(BJ)": {"ligand": "OH", "distances_Å": {"Al–O": 1.699}, "bond_order": 0.79, "relaxed_force_constant_N_per_m": 392, "ligand's_intrinsic_charge_e": -0.51, "ligand's_Bader_charge_e": -0.85, "electronic_energy_to_part_the_unrelaxed_fragments_kJ_per_mol": 530, "their_relaxation_afterwards_kJ_per_mol": {"the rest": -1, "the ligand": -1}}, "ceilings_on_the_rate": {"method": "A rough ceiling, as no path was searched: the equilibrium constant, times the rate at which the two products would rejoin if every collision of hard spheres 5 Å across did so, and at most kT/h. A barrier to rejoining, a change of spin or the need to line up makes the real rate lower, perhaps by powers of ten. It's the forward rate alone, in the high-pressure limit, so a small molecule at a reactor's pressure can be far slower, and a surface far faster. The rates aren't checked against measurements, and an error of 10 kJ/mol changes one 8-fold at 300 °C. The methods share their entropies, whose error can be tenfold too, and isn't in the spread.", "200 °C": {"log10_of_the_rate_per_s": {"ωB97M-V": -42.1, "PBE0-D3(BJ)": -38.9, "r²SCAN-D4": -39.3, "ωB97M(2)": -41.7, "CCSD(T)": -41.9}, "spread_across_methods_in_powers_of_ten": 3.2, "in_ωB97M-V": {"set_by": "the products' parting", "ΔH_kJ_per_mol": 545, "log10_of_the_prefactor_of_exp(−ΔH/RT)_per_s": 18.1}}, "300 °C": {"log10_of_the_rate_per_s": {"ωB97M-V": -31.6, "PBE0-D3(BJ)": -29.0, "r²SCAN-D4": -29.3, "ωB97M(2)": -31.3, "CCSD(T)": -31.4}, "spread_across_methods_in_powers_of_ten": 2.6, "in_ωB97M-V": {"set_by": "the products' parting", "ΔH_kJ_per_mol": 545, "log10_of_the_prefactor_of_exp(−ΔH/RT)_per_s": 18.0}}, "400 °C": {"log10_of_the_rate_per_s": {"ωB97M-V": -24.3, "PBE0-D3(BJ)": -22.0, "r²SCAN-D4": -22.3, "ωB97M(2)": -24.0, "CCSD(T)": -24.1}, "spread_across_methods_in_powers_of_ten": 2.2, "in_ωB97M-V": {"set_by": "the products' parting", "ΔH_kJ_per_mol": 544, "log10_of_the_prefactor_of_exp(−ΔH/RT)_per_s": 17.9}}}, "species": [{"species": "AlMe(OH)2", "name": "dihydroxo(methyl)aluminium", "formula": "CH5AlO2", "spin": "singlet", "starts_relaxed": {"by the learned potential": 32, "by DFT, until clearly higher": 2}, "in_PBE0-D3(BJ)": {"bonds_to_the_centre": [{"ligand": "Me", "count": 1, "distances_Å": {"Al–C": 1.938}, "bond_order": 0.82, "relaxed_force_constant_N_per_m": 243, "ligand's_intrinsic_charge_e": -0.38}, {"ligand": "OH", "count": 2, "distances_Å": {"Al–O": 1.694}, "bond_order": 0.81, "relaxed_force_constant_N_per_m": 405, "ligand's_intrinsic_charge_e": -0.51}], "angles_degrees": {"C–Al–O": [119, 124], "O–Al–O": [117]}, "centre's_charge_e": {"intrinsic": 1.4, "Bader": 2.44}, "dipole_moment_D": 1.44, "highest_filled_level_eV": -8.46, "orbital_gap_eV": 7.77, "zero_point_energy_kJ_per_mol": 165.8, "entropy_at_298_K_J_per_mol_K": 332, "strongest_harmonic_infrared_bands_[cm⁻¹,km/mol]": [[331, 142], [383, 80], [642, 163], [835, 148], [914, 173]], "atoms_Å": "Al 0.000 0.000 0.000; C -1.473 -1.245 -0.191; H -2.411 -0.794 0.143; H -1.616 -1.548 -1.230; H -1.308 -2.143 0.407; O 1.110 -0.225 1.259; H 1.850 0.359 1.409; O 0.263 1.337 -1.015; H -0.291 1.562 -1.757"}}, {"species": "AlMe(OH)", "name": "hydroxo(methyl)aluminium", "formula": "CH4AlO", "spin": "doublet", "⟨S²⟩_in_ωB97M-V": 0.752, "starts_relaxed": {"by the learned potential": 32, "by DFT, until clearly higher": 3}, "in_PBE0-D3(BJ)": {"bonds_to_the_centre": [{"ligand": "Me", "count": 1, "distances_Å": {"Al–C": 1.964}, "bond_order": 0.88, "relaxed_force_constant_N_per_m": 205, "ligand's_intrinsic_charge_e": -0.36}, {"ligand": "OH", "count": 1, "distances_Å": {"Al–O": 1.707}, "bond_order": 0.87, "relaxed_force_constant_N_per_m": 372, "ligand's_intrinsic_charge_e": -0.5}], "angles_degrees": {"C–Al–O": [115]}, "centre's_charge_e": {"intrinsic": 0.86, "Bader": 1.57}, "centre's_intrinsic_spin_population": 0.79, "dipole_moment_D": 0.81, "highest_filled_level_eV": -5.35, "orbital_gap_eV": 3.26, "zero_point_energy_kJ_per_mol": 126.7, "entropy_at_298_K_J_per_mol_K": 303, "strongest_harmonic_infrared_bands_[cm⁻¹,km/mol]": [[352, 72], [611, 80], [691, 97], [828, 81], [3974, 89]], "atoms_Å": "Al 0.000 0.000 0.000; C -0.124 -0.570 -1.875; H -1.175 -0.722 -2.134; H 0.395 -1.526 -1.995; H 0.315 0.148 -2.569; O -0.971 -0.888 1.087; H -1.004 -0.730 2.027"}}, {"species": "OH", "name": "hydroxyl radical", "formula": "HO", "smiles": "[OH]", "spin": "doublet", "⟨S²⟩_in_ωB97M-V": 0.753}], "run_times": ["search over shapes, conformers and spins, with the learned potential OrbMol-v2, 3 runs (2 to 9 atoms): 14 to 41 s each on 4 vCPUs (AMD EPYC, Intel Xeon).", "PBE0-D3(BJ) relaxations and vibrations, in the DFT code, 3 runs (2 to 9 atoms): 5 to 86 s each on 4 vCPUs (AMD EPYC).", "single points in four functionals, with PBE0's charges and bond orders, in the DFT code, 3 runs (2 to 9 atoms): 8 to 51 s each on 4 vCPUs (AMD EPYC).", "CCSD(T) in a triple-zeta basis, and MP2 in a quadruple-zeta one, in the DFT code, 2 runs (7 to 9 atoms): 21 s each on 8 vCPUs (AMD EPYC).", "CCSD(T) in a triple-zeta basis, and MP2 in a quadruple-zeta one, in the DFT code (2 atoms): 3 s on 4 vCPUs (AMD EPYC).", "PBE0-D3(BJ) single points of the two unrelaxed fragments, in the DFT code (7 atoms): 7 s on 4 vCPUs (AMD EPYC)."]}